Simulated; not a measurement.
{"formula": "Cs3Pb2F7", "space_group": "I4/mmm", "property": "spin–orbit splittings at the band edges", "method": {"name": "r²SCAN with spin–orbit coupling", "program": "dft", "known_error": "In our tests on 11 semiconductors with no atom heavier than tellurium, r²SCAN's split-off energies were typically 5% under the measured ones (in Carrier and Wei, arXiv:cond-mat/0403409), while its gaps are usually too narrow, and its spin splittings have had only one test against measurement (Sakano et al., arXiv:1205.3005)."}, "notes": ["The bands, and so the gap, were made self-consistent with spin–orbit coupling, with no atom moved.", "The crystal has an inversion, which with time reversal keeps every level twofold, so no band's spins are split.", "Coordinates of k are in the reciprocal axes of the conventional cell.", "The remaining notes are on the crystal's structure and ground state.", "Without spin–orbit coupling, the gap in r²SCAN of a halide of Tl or Pb is typically about 10% too narrow.", "With spin–orbit coupling a gap in r²SCAN is usually too narrow, so it needn't be nearer the real one than the gap without."], "structure": {"cell": {"a": 4.831, "c": 24.507}, "sites": [["Cs", "2a", 0, 0, 0], ["Cs", "4e", 0, 0, 0.186], ["Pb", "4e", 0, 0, 0.4004], ["F", "2b", 0, 0, 0.5], ["F", "4e", 0, 0, 0.3025], ["F", "8g", 0, 0.5, 0.0978]], "relaxed_in": "r²SCAN", "starting_structure": "a calculated one from the Alexandria database"}, "values": {"r²SCAN_gap_without_the_coupling_eV": 3.56, "r²SCAN_gap_with_the_coupling_eV": 2.64, "valence_top_at": "zone-boundary point k = (0.5, 0.5, 0)", "conduction_bottom_at": "zone-boundary point k = (0.5, 0.5, 0)", "valence_spin_splitting_meV": 0, "valence_spin_splitting_coefficient_α_eV_Å": 0, "conduction_spin_splitting_meV": 0, "conduction_spin_splitting_coefficient_α_eV_Å": 0}, "ground_state": {"method": "r²SCAN", "program": "dft", "energy_above_hull_meV_per_atom": 11, "magnetic_order": "none"}, "notes_on_the_results": {"notes": ["Without the coupling, neither edge is a threefold level that lies clear of the other bands, so no split-off energy is given."]}, "run_times": {"this_property": ["r²SCAN+SOC single point with band energies (12 atoms, 49 k-points, with a search for the band edges over many further k-points): 7 s on 16 vCPUs (AMD EPYC)."]}}